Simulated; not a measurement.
{"formula": "Sc2Pd5In", "space_group": "Pbam", "property": "Bader charges", "method": {"name": "r²SCAN, with Bader's analysis of the density", "program": "our DFT code", "known_error": "In our tests on over 100 crystals, our DFT code's and VASP's mean charges of an element differed by 0.01 e in the median, and by about 0.3 e at most, in perchlorates, where our DFT code's match a calculation with all the electrons."}, "notes": ["Sites are numbered by element in the order of the structure's list, and are given only where an element's atoms differ by 0.05 e or more.", "A Bader charge is not an oxidation state: in a salt it's usually smaller, and in an alloy it also counts how the atoms share the space.", "Our own script averages the atoms' charges, and gives any maximum of the density on a bond between two like atoms of a non-metal or metalloid to those atoms.", "Electrons between the atoms, as in an electride, count as an atom's unless the density has a maximum there."], "structure": {"cell": {"a": 5.698, "b": 11.177, "c": 4.155}, "sites": [["Sc", "4g", 0.1912, 0.1411, 0], ["Pd", "2b", 0, 0, 0.5], ["Pd", "4g", 0.2104, 0.3836, 0], ["Pd", "4h", 0.0533, 0.7499, 0.5], ["In", "2d", 0, 0.5, 0.5]], "relaxed_in": "r²SCAN", "starting_structure": "a calculated one from the Alexandria database"}, "values": {"mean_charges_e": {"Sc": 1.66, "Pd": -0.73, "In": 0.34}, "charges_of_unlike_sites_e": {"Pd1": -0.76, "Pd2": -0.77, "Pd3": -0.68}, "mean_basin_volumes_Å3": {"Sc": 10.2, "Pd": 19.0, "In": 17.1}}, "ground_state": {"method": "r²SCAN", "program": "our DFT code", "energy_above_hull_meV_per_atom": 19, "magnetic_order": "none"}, "run_times": {"this_property": ["Our DFT code, r²SCAN single point with Bader charges (16 atoms, 378 k-points): 11 s on 16 vCPUs (AMD EPYC)."]}}